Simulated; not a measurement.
{"formula": "C15H12ClN5O", "space_group": "P2_1", "property": "spin–orbit splittings at the band edges", "method": {"name": "r²SCAN with spin–orbit coupling", "program": "dft", "known_error": "In our tests on 11 semiconductors with no atom heavier than tellurium, r²SCAN's split-off energies were typically 5% under the measured ones (in Carrier and Wei, arXiv:cond-mat/0403409), while its gaps are usually too narrow, and its spin splittings have had only one test against measurement (Sakano et al., arXiv:1205.3005)."}, "notes": ["The bands, and so the gap, were made self-consistent with spin–orbit coupling, with no atom moved.", "Coordinates of k are in the reciprocal axes of the conventional cell.", "The remaining notes are on the crystal's structure and ground state.", "In a crystal of molecules, the gap in r²SCAN+rVV10 was typically 35 to 45% narrower than by G₀W₀ in our tests."], "structure": {"cell": {"a": 4.598, "b": 11.402, "c": 13.06, "beta": 95.18}, "sites": [["C", "2a", 0.0115, 0, 0.4704], ["C", "2a", 0.0019, 0.8729, 0.8362], ["C", "2a", 0.0301, 0.631, 0.6742], ["C", "2a", 0.0903, 0.0312, 0.3744], ["C", "2a", 0.1371, 0.3188, 0.0735], ["C", "2a", 0.1869, 0.5676, 0.4792], ["C", "2a", 0.2261, 0.7, 0.626], ["C", "2a", 0.2728, 0.5299, 0.3797], ["C", "2a", 0.2744, 0.7843, 0.0648], ["C", "2a", 0.3016, 0.668, 0.5293], ["C", "2a", 0.2741, 0.2866, 0.7829], ["C", "2a", 0.349, 0.8925, 0.1095], ["C", "2a", 0.3501, 0.1797, 0.8273], ["C", "2a", 0.4201, 0.6797, 0.0947], ["C", "2a", 0.4216, 0.391, 0.8144], ["H", "2a", 0.0254, 0.1542, 0.2494], ["H", "2a", 0.0982, 0.9213, 0.5083], ["H", "2a", 0.0945, 0.2913, 0.7232], ["H", "2a", 0.2229, 0.3894, 0.0282], ["H", "2a", 0.2428, 0.977, 0.3368], ["H", "2a", 0.238, 0.9731, 0.0851], ["H", "2a", 0.2355, 0.0996, 0.8043], ["H", "2a", 0.3208, 0.263, 0.1003], ["H", "2a", 0.3163, 0.7788, 0.6627], ["H", "2a", 0.4072, 0.4278, 0.2218], ["H", "2a", 0.3498, 0.4728, 0.7783], ["H", "2a", 0.493, 0.5501, 0.3594], ["O", "2a", 0.2656, 0.8675, 0.8291], ["N", "2a", 0.0708, 0.7499, 0.9889], ["N", "2a", 0.0922, 0.6334, 0.9721], ["N", "2a", 0.0894, 0.4708, 0.3203], ["N", "2a", 0.189, 0.4267, 0.2333], ["N", "2a", 0.2987, 0.5902, 0.0351], ["Cl", "2a", 0.4637, 0.2586, 0.5317]], "relaxed_in": "r²SCAN+rVV10", "starting_structure": "a measured one from the Crystallography Open Database"}, "values": {"r²SCAN_gap_without_the_coupling_eV": 3.03, "r²SCAN_gap_with_the_coupling_eV": 3.03, "valence_top_at": "zone-boundary point k = (0.5, 0, −0.5)", "conduction_bottom_at": "zone-boundary point k = (0, 0, 0.5)", "valence_spin_splitting_meV": 0, "valence_spin_splitting_coefficient_α_eV_Å": "under 0.05", "conduction_spin_splitting_meV": 0, "conduction_spin_splitting_coefficient_α_eV_Å": "under 0.05"}, "ground_state": {"method": "r²SCAN+rVV10", "program": "dft", "energy_above_hull_meV_per_atom": 305, "magnetic_order": "none"}, "notes_on_the_results": {"notes": ["Without the coupling, neither edge is a threefold level that lies clear of the other bands, so no split-off energy is given.", "Spins at the valence edge: the band's two branches lie within 1 meV of each other. Near the zone-boundary point k = (0.5, 0, −0.5) they have no splitting that is linear in k, or one with a coefficient under 0.05 eV Å. The fit gives about 0.010, which is too small to be resolved here.", "Spins at the conduction edge: the band's two branches lie within 1 meV of each other. Near the zone-boundary point k = (0, 0, 0.5) they have no splitting that is linear in k, or one with a coefficient under 0.05 eV Å.", "The remaining notes are on the crystal's structure and ground state.", "Its volume ends 6% smaller than in the measured structure from which it began. The calculation leaves out thermal and zero-point expansion."]}, "run_times": {"this_property": ["r²SCAN single point, 2 runs (68 atoms): 22 s (20 k-points) and 37 s (56 k-points) on 16 vCPUs (Intel Xeon).", "r²SCAN single point with band energies, 2 runs (68 atoms, 20 k-points): 62 s (bands at 66 k-points) and 62 s (bands at 23 k-points) on 16 vCPUs (Intel Xeon).", "r²SCAN+SOC single point with band energies (68 atoms, 20 k-points, with a search for the band edges over many further k-points): 7.6 min on 16 vCPUs (Intel Xeon).", "Together these used 2.8 vCPU-hours."]}}